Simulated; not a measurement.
{"formula": "Ba3CaRu2O9", "space_group": "P-3m1", "property": "relaxed structure and formation energy", "method": {"name": "r²SCAN", "program": "dft", "known_error": "On oxides and halides in our tests, it missed measured formation enthalpies by 0.07 eV per atom and volumes by 1% on average. Its competing phases and elements may have used any of our builds. Put on one zero, their energies agreed within 0.13 meV per atom in nine of ten, but about one magnetic run in fifty ended in another state."}, "notes": ["A learned potential took the relaxation's first steps, and DFT finished it. No distortion of lower symmetry was looked for, except any that an order of spins or orbitals brings, so the crystal may be unstable against one.", "The hull is built from a list of measured and predicted phases of these elements, in the same method. Most of those were relaxed by a learned potential and then loosely by DFT, which in a few left the potential's cell as it was.", "In our tests the cohesive energies of 22 transition metals missed by 0.4 eV per atom on average, and a compound carries its elements' errors in proportion.", "A label such as Ba1 counts that element's sites, in the structure's order.", "The formation energy is relative to bcc Ba, fcc Ca, hcp Ru and O₂ molecules.", "The calculation leaves out spin–orbit coupling, which is strong on Ru, and can change or remove the moments, and with them the order and any gap.", "r²SCAN can choose the wrong magnetic order, or give one to a crystal that really has none."], "caution": "Some of these results are doubtful; see the notes after them.", "values": {"formation_energy_eV_per_atom": -2.378, "energy_above_hull_meV_per_atom": 0, "cohesive_energy_eV_per_atom": 5.47, "band_gap_eV": 1.25, "gap_is_direct": false, "least_direct_gap_eV": 1.32, "density_g_per_cm3": 6.32, "volume_Å3_per_atom": 13.98, "magnetic_order": "antiferromagnetic", "kind_of_order_is_decided_in_this_method": true, "net_moment_μB_per_formula_unit": 0.0, "dimensions_of_bonding": 3, "is_polar": false, "nearest_neighbours_Å": {"Ru–O": 1.89, "Ca–O": 2.25, "Ba–O": 2.88}, "neighbours": {"Ba1": "12 O (6 at 2.88 and 6 at 2.91 Å) [BaO₁₂ cuboctahedron]", "Ba2": "12 O (3 at 2.89, 6 at 2.91 and 3 at 3.00 Å) [BaO₁₂ cuboctahedron]", "Ca": "6 O at 2.25 Å [CaO₆ octahedron]", "Ru": "6 O (3 at 1.89 and 3 at 2.04 Å) [RuO₆ octahedron]", "O1": "2 Ru at 2.04 Å (180° apart) and 4 Ba (2 at 2.89 and 2 at 2.91 Å)", "O2": "1 Ru at 1.89 Å, 1 Ca at 2.25 Å and 4 Ba (1 at 2.88, 2 at 2.91 and 1 at 3.00 Å)"}, "shortest_distances_of_other_pairs_Å": {"Ba–Ru": 3.51, "Ba–Ca": 3.57}, "lowest_mixture_of_other_formulas": [{"formula": "Ba2CaRuO6", "space_group": "Fm-3m", "share_of_atoms": 0.667, "formation_energy_eV_per_atom": -2.433, "structure_is_from": "OQMD"}, {"formula": "BaRuO3", "space_group": "P6_3/mmc", "share_of_atoms": 0.333, "formation_energy_eV_per_atom": -2.047, "structure_is_from": "the Materials Project"}], "energy_above_that_mixture_meV_per_atom": -74}, "measured": ["Measured on Ba3CaRu2O9 (P63/mmc): volume 14.60 Å³/atom (diffraction).", "Measured on Ba3CaRu2O9 (P63/mmc): volume 14.64 Å³/atom (diffraction)."], "structure": {"cell": {"a": 5.814, "c": 7.162}, "sites": [["Ba", "1a", 0, 0, 0], ["Ba", "2d", "1/3", "2/3", 0.3287], ["Ca", "1b", 0, 0, 0.5], ["Ru", "2d", "1/3", "2/3", 0.838], ["O", "3e", 0.5, 0, 0], ["O", "6i", 0.1794, 0.8206, 0.687]], "relaxed_in": "r²SCAN", "before_relaxation": {"source": "a calculated one from the Materials Project", "space_group": "P-3m1", "cell": {"a": 5.902, "c": 7.286}, "sites": [["Ba", "1a", 0, 0, 0], ["Ba", "2d", "1/3", "2/3", 0.323], ["Ca", "1b", 0, 0, 0.5], ["Ru", "2d", "1/3", "2/3", 0.8342], ["O", "3e", 0.5, 0, 0], ["O", "6i", 0.1784, 0.8216, 0.6865]]}}, "notes_on_the_results": {"notes": ["Through its 12 O, Ba1 shares faces with 6 Ba, 2 Ca and 6 Ru, and corners with 12 Ba. Through its 12 O, Ba2 shares faces with 6 Ba, 3 Ca and 5 Ru, and corners with 12 Ba. Through its 6 O, Ca shares faces with 8 Ba, and corners with 6 Ru. Through its 6 O, Ru shares faces with 8 Ba, and corners with 3 Ca and 3 Ru (Ru–O–Ru 180°).", "Another structure of this formula, a measured one (COD 2002536) in space group P6_3/mmc, lies 1 meV per atom above the crystal, which counts as a tie, and its volume is about 5% larger.", "The relaxed crystal is itself among the listed phases, one from the Materials Project, and the Materials Project or the COD lists a sample in its space group.", "The band gap is indirect, from L to M. The least direct gap lies at M.", "Without a U, the gap in r²SCAN of a compound with moments on an open d shell can be several times too narrow."]}, "run_times": {"relaxation_and_ground_state": ["r²SCAN single point, 5 runs (15 atoms): from 13 s (100 k-points, light settings) to 30 s (100 k-points, spin-polarised, light settings) on 4 vCPUs (AMD EPYC), summing to 1.7 min.", "r²SCAN single point, 9 runs (spin-polarised): from 6 s (30 atoms, 50 k-points, light settings) to 14 s (30 atoms, 72 k-points, light settings) on 16 vCPUs (AMD EPYC), summing to 96 s.", "r²SCAN relaxation, 3 runs (spin-polarised, 6 steps): from 12 s (15 atoms, 100 k-points) to 15 s (30 atoms, 36 k-points) on 16 vCPUs (AMD EPYC), summing to 42 s.", "r²SCAN single point with band energies, 2 runs (15 atoms, 243 k-points, spin-polarised): 15 s (bands at 13 k-points) and 18 s (bands at 40 k-points) on 16 vCPUs (AMD EPYC).", "Together these used 52 vCPU-minutes."]}}